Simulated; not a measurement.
{"formula": "CaTiSiO5", "space_group": "C2/c", "property": "the elastic constants, and the bulk, shear and Young's moduli", "method": {"name": "small strains, starting from the crystal as relaxed in PBE", "program": "our DFT code", "run_in": "PBE", "as_run": ["Our DFT code strained the relaxed crystal, in PBE."], "by_quantity": ["bulk modulus: PBE, Hill's mean"], "in_general": "The cell is strained slightly along each independent direction, its atoms are relaxed, and the elastic constants are read from the stresses, in the ground state's own method and magnetic order. The moduli are Hill's means for a dense polycrystal at 0 K. They say how a perfect crystal gives at first, and nothing of when it yields or breaks. Our DFT code, VASP or ABINIT gives the forces and stresses, and our own scripts fit the constants to them. Outside our DFT code they also relax the atoms, and they correct VASP's stress for its cutoff."}, "notes": ["Our DFT code strained the relaxed crystal, in PBE."], "values": {"bulk_modulus_in_GPa": 121, "shear_modulus_in_GPa": 71, "Young's_modulus_in_GPa": 178}, "structure": {"cell": {"a": 6.663, "b": 8.758, "c": 7.121, "beta": 114.09}, "sites": [["Ca", "4e", 0, 0.3278, 0.25], ["Ti", "4a", 0, 0, 0], ["Si", "4e", 0, 0.6799, 0.25], ["O", "4e", 0, 0.0687, 0.25], ["O", "8f", 0.0987, 0.2137, 0.6152], ["O", "8f", 0.1863, 0.4372, 0.9074]], "relaxed_in": "PBE", "starting_structure": "a calculated one from the Materials Project"}, "notes_on_the_results": {"notes": ["Elastic constants in GPa (atoms relaxed under strains of about 1%, x along a and y in the plane of a and b): C₁₁ = 173, C₁₂ = 73.4, C₁₃ = 58.6, C₂₂ = 296, C₂₃ = 83.1, C₃₃ = 234, C₄₄ = 54.1, C₅₅ = 96.0, C₆₆ = 69.5, C₁₅ = 37.6, C₂₅ = 7.0, C₃₅ = −16.6, C₄₆ = 18.5.", "A polycrystal, by Hill's mean: bulk modulus 121 GPa, shear modulus 71.1 GPa, Young's modulus 178 GPa, Poisson's ratio 0.25."]}, "run_times": {"this_calculation": ["Our DFT code, PBE relaxation in a fixed cell for the elastic constants, 9 runs (16 atoms, 96 k-points): from 4 s (3 steps) to 12 s (5 steps) on 16 vCPUs, summing to 77 s."]}}